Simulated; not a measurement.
{"formula": "Sr2Ag6Zn3", "space_group": "R-3c", "property": "electric field gradients and quadrupole couplings", "method": {"name": "r²SCAN", "program": "dft", "known_error": "In our tests on 74 crystals, 83 quadrupole couplings of various elements lay typically 10% from the measured ones, and within 25% four times in five, though small ones can be far off."}, "notes": ["The gradients are for atoms at rest. Vzz is the tensor's principal value of largest size. A coupling is the size of eQVzz/h, for the isotope's tabulated quadrupole moment Q (Stone, IAEA, INDC(NDS)-0833, 2021)."], "caution": "Some of these results are doubtful; see the notes after them.", "structure": {"cell": {"a": 8.505, "c": 21.976}, "sites": [["Sr", "12c", 0, 0, 0.0929], ["Ag", "36f", 0.0142, 0.3691, 0.3489], ["Zn", "18e", 0.1833, 0, 0.25]], "relaxed_in": "r²SCAN", "starting_structure": "a guess, made by putting other elements into another crystal's structure, and relaxing or resizing it with learned potentials"}, "values": {"sites": {"Sr": {"Vzz_1e21_V_per_m2": 1.92, "asymmetry": 0.0, "isotope": "87Sr", "quadrupole_coupling_size_MHz": 14.1, "highest_NQR_line_MHz": 2.36}, "Ag": {"Vzz_1e21_V_per_m2": 8.3, "asymmetry": 0.78}, "Zn": {"Vzz_1e21_V_per_m2": -2.42, "asymmetry": 0.65, "Vzz_axis": "towards a neighbouring Ag", "isotope": "67Zn", "quadrupole_coupling_size_MHz": 7.14, "highest_NQR_line_MHz": 2.0}}}, "ground_state": {"method": "r²SCAN", "program": "dft", "energy_above_hull_meV_per_atom": 0, "magnetic_order": "none"}, "notes_on_the_results": {"notes": ["At Sr and Ag, a coarser mesh of k-points may change the gradient by up to a quarter, or by 0.04 × 10²¹ V/m² where it is small."]}, "run_times": {"this_property": ["r²SCAN single point with electric field gradients, 2 runs (22 atoms): 24 s (6×6×6 k-mesh) and 33 s (432 k-points) on 16 vCPUs (Intel Xeon)."]}}